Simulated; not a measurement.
{"formula": "Ta4BSe5", "space_group": "C2/m", "property": "electric field gradients and quadrupole couplings", "method": {"name": "r²SCAN", "program": "dft", "known_error": "In our tests on 74 crystals, 83 quadrupole couplings of various elements lay typically 10% from the measured ones, and within 25% four times in five, though small ones can be far off."}, "notes": ["The gradients are for atoms at rest. Vzz is the tensor's principal value of largest size. A coupling is the size of eQVzz/h, for the isotope's tabulated quadrupole moment Q (Stone, IAEA, INDC(NDS)-0833, 2021). A site's number counts its element's sites in the structure's order.", "Spin–orbit coupling is left out, which can move the gradients at and beside Ta. In our tests it moved some heavy elements' by next to nothing, and Bi's in Bi₂Se₃ by over half."], "values": {"sites": {"Ta1": {"Vzz_1e21_V_per_m2": -8.36, "asymmetry": 0.54, "isotope": "181Ta", "quadrupole_coupling_size_MHz": 641, "highest_NQR_line_MHz": 133}, "Ta2": {"Vzz_1e21_V_per_m2": -3.89, "asymmetry": 0.65, "isotope": "181Ta", "quadrupole_coupling_size_MHz": 298, "highest_NQR_line_MHz": 61.0}, "B": {"Vzz_1e21_V_per_m2": -0.46, "asymmetry": 0.28, "Vzz_axis": "towards a neighbouring Ta", "isotope": "11B", "quadrupole_coupling_size_MHz": 0.447, "highest_NQR_line_MHz": 0.226}, "Se1": {"Vzz_1e21_V_per_m2": -22.3, "asymmetry": 0.41}, "Se2": {"Vzz_1e21_V_per_m2": 7.25, "asymmetry": 0.05}, "Se3": {"Vzz_1e21_V_per_m2": 3.11, "asymmetry": 0.11}}}, "structure": {"cell": {"a": 16.02, "b": 3.472, "c": 7.222, "beta": 102.85}, "sites": [["Ta", "4i", 0.1379, 0, 0.0707], ["Ta", "4i", 0.4989, 0, 0.2053], ["B", "2a", 0, 0, 0], ["Se", "2c", 0, 0, 0.5], ["Se", "4i", 0.3295, 0, 0.17], ["Se", "4i", 0.3371, 0, 0.6617]], "relaxed_in": "r²SCAN", "starting_structure": "a calculated one from the Alexandria database"}, "ground_state": {"method": "r²SCAN", "program": "dft", "energy_above_hull_meV_per_atom": 0, "magnetic_order": "none"}, "notes_on_the_results": {"notes": ["By Löwdin's projections, B's p orbital along the axis of Vzz holds 0.98 electrons, and the two across it 0.94 each on average. These counts move charge from anions to cations, so they compare only between sites with like neighbours, and to about 0.03 electron. In our tests an imbalance of under 0.2 electron followed the gradient poorly.", "At Ta1, Ta2, Se1, Se2 and Se3, a coarser mesh of k-points may change the gradient by up to a quarter, or by 0.04 × 10²¹ V/m² where it is small."]}, "run_times": {"this_property": ["r²SCAN single point with electric field gradients, 2 runs (10 atoms): 20 s (972 k-points) and 40 s (2,250 k-points) on 16 vCPUs (AMD EPYC).", "r²SCAN single point (10 atoms, 540 k-points): 25 s on 16 vCPUs (AMD EPYC).", "Together these used 23 vCPU-minutes."]}}